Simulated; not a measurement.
{"formula": "Nb2Co2Pt", "space_group": "P4/mbm", "property": "relaxed structure and formation energy", "method": {"name": "r²SCAN", "program": "dft", "known_error": "On magnetic metals in our tests, it missed measured formation enthalpies by 0.08 eV per atom and volumes by 2% on average. Its competing phases and elements may have used any of our builds. Put on one zero, their energies agreed within 0.13 meV per atom in nine of ten, but about one magnetic run in fifty ended in another state."}, "notes": ["A learned potential took the relaxation's first steps, and DFT finished it. No distortion of lower symmetry was looked for, except any that an order of spins or orbitals brings, so the crystal may be unstable against one.", "The values with spin–orbit coupling rest on a further run, with no atom moved and the spins started along c. All the others leave it out.", "The hull is built from a list of measured and predicted phases of these elements, in the same method. Most of those were relaxed by a learned potential and then loosely by DFT, which in a few left the potential's cell as it was.", "In our tests the cohesive energies of 22 transition metals missed by 0.4 eV per atom on average, and a compound carries its elements' errors in proportion.", "The states at the Fermi level are averaged over about 0.1 eV.", "The formation energy is relative to bcc Nb, ferromagnetic fcc Co (lower in r²SCAN than its usual form) and fcc Pt.", "Our list of phases has no other structure of this formula, so none was compared.", "r²SCAN puts the magnetic metals Cr, Fe and Co too low in energy beside many of their compounds, so one that has been made can seem unstable, most of all where that element is among its competing phases. In our tests, the formation energies of CoSb, Co₂P, Zr₂Co, HfCo₂, FeGe, FeSi and Cr₃Si lay about 0.1 to 0.2 eV per atom above measured ones, but those of Pt's alloys with Cr or Fe (CrPt₃, FePt, FePt₃ and Fe₃Pt) lay about as far below.", "r²SCAN can give a metal moments that are too large, or that the real one lacks, and can choose the wrong order."], "values": {"formation_energy_eV_per_atom": -0.313, "energy_above_hull_meV_per_atom": 21, "cohesive_energy_eV_per_atom": 5.91, "band_gap_eV": 0.0, "states_at_fermi_level_per_eV_per_atom": 0.45, "unenhanced_sommerfeld_coefficient_mJ_per_K2_per_mol_of_atoms": 1.07, "density_g_per_cm3": 11.71, "volume_Å3_per_atom": 14.14, "magnetic_order": "antiferromagnetic", "kind_of_order_is_decided_in_this_method": true, "net_moment_μB_per_formula_unit": 0.0, "formation_energy_with_spin_orbit_eV_per_atom": -0.313, "band_gap_with_spin_orbit_eV": 0.0, "states_at_fermi_level_with_spin_orbit_per_eV_per_atom": 0.46, "dimensions_of_bonding": 3, "is_polar": false, "nearest_neighbours_Å": {"Nb–Co": 2.44, "Co–Pt": 2.7}, "neighbours": {"Nb": "6 Co (2 at 2.44 and 4 at 2.57 Å), 4 Pt at 2.95 Å and 2 Nb at 3.00 Å", "Co": "6 Nb (2 at 2.44 and 4 at 2.57 Å), 1 Co at 2.50 Å and 2 Pt at 2.70 Å", "Pt": "4 Co at 2.70 Å, 8 Nb at 2.95 Å and 2 Pt at 3.00 Å"}, "lowest_mixture_of_other_formulas": [{"formula": "NbCo", "space_group": "Pm-3m", "share_of_atoms": 0.4, "formation_energy_eV_per_atom": -0.127, "structure_is_from": "the Materials Project"}, {"formula": "NbPt", "space_group": "P4/mmm", "share_of_atoms": 0.4, "formation_energy_eV_per_atom": -0.71, "structure_is_by_analogy": true}, {"formula": "Co", "share_of_atoms": 0.2}], "energy_above_that_mixture_meV_per_atom": 21}, "structure": {"cell": {"a": 6.866, "c": 3}, "sites": [["Nb", "4g", 0.1726, 0.6726, 0], ["Co", "4h", 0.3713, 0.8713, 0.5], ["Pt", "2b", 0, 0, 0.5]], "relaxed_in": "r²SCAN", "before_relaxation": {"source": "a calculated one from the Open Quantum Materials Database", "space_group": "P4/mbm", "cell": {"a": 6.868, "c": 3.04}, "sites": [["Nb", "4g", 0.1719, 0.6719, 0], ["Co", "4h", 0.3705, 0.8705, 0.5], ["Pt", "2b", 0, 0, 0.5]]}}, "run_times": {"relaxation_and_ground_state": ["The learned potential PET-OMat, first guess at the structure, which DFT may not use (10 atoms): 7 s on 4 vCPUs (AMD EPYC).", "r²SCAN single point, 8 runs (10 atoms): from 10 s (288 k-points, light settings) to 58 s (288 k-points, spin-polarised, light settings) on 4 vCPUs (AMD EPYC), summing to 3.8 min.", "r²SCAN single point, 8 runs (spin-polarised): from 17 s (20 atoms, 144 k-points, light settings) to 40 s (20 atoms, 160 k-points, light settings) on 16 vCPUs (AMD EPYC), summing to 3.2 min.", "r²SCAN relaxation, 2 runs (10 atoms, spin-polarised): 18 s (256 k-points, 6 steps) and 26 s (600 k-points, 5 steps) on 16 vCPUs (AMD EPYC).", "r²SCAN single point with band energies (10 atoms, 600 k-points, bands at 265 k-points, spin-polarised): 29 s on 16 vCPUs (AMD EPYC).", "r²SCAN single point with density of states (10 atoms, 250 k-points, 2,000-point k-mesh for the density of states, spin-polarised): 15 s on 16 vCPUs (AMD EPYC).", "r²SCAN+SOC single point with density of states (10 atoms, 250 k-points, 2,000-point k-mesh for the density of states): 58 s on 16 vCPUs (AMD EPYC).", "Together these used 1.8 vCPU-hours."]}}